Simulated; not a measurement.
{"film": "amorphous In–W oxide (In:W = 5:1)", "defect": "one added H", "series": "Added H atoms in amorphous In–W oxide (In:W = 5:1), from site to site", "method": "Plane-wave PAW DFT in our DFT code, at the one k-point (¼, ¼, ¼) and at the film's own fixed lattice. r²SCAN found the structures, with the middle of a smooth cutoff at 330 eV in the searches and then at 540 eV. HSE06, DD-PBE0 and HISS are single points at those structures, at 510 eV. DD-PBE0 has 1/ε∞ = 0.258 of exact exchange, by the film's calculated ε∞, and HISS is a double range-separated hybrid. An even number of electrons was relaxed without spin, and then tested for a lower magnetic state in r²SCAN, but in the hybrids' single points only at saddles with a narrow gap, and where W has about a fifth or more of r²SCAN's highest filled level. \"HSE06, relaxed\" is no single point, but has each structure converged again in HSE06. At each charge DFT relaxed starting structures about the site, and for a full shell that stayed there a learned potential proposed more. The lowest form at the site was taken, which needn't be the lowest in the cell. Where hops were searched, it then settled, step by step, into any lower minimum that it reaches with its electrons kept, either over less than 0.2 eV or, if that minimum is no hop away, by a way no higher than its lowest hop. Values are for the settled form unless they say otherwise. No search was made for single electrons on one or two W ions, which r²SCAN may not hold. H was searched throughout one sphere, of radius 3.5 Å about an O, so its forms lie at different places. At +1 it's a hydroxyl. At −1 it was searched as H⁻ on metal, and separately as a hydroxyl beside two electrons that metals trap within 4.2 Å of the H, and a level takes the lower of those in each method unless it says otherwise. That second search mostly began by drawing two metals together as the O between them made way, or by making room for a lone pair on any Sn, Sb or Ge. It had no learned potential, hops or settling, so how fast its form arises is unknown, and charge 0 wasn't started from it. A formation energy has the Fermi level at the conduction edge, counts O from ½O₂ and H from ½H₂ at rest, and has Kumagai and Oba's correction for a charge's images. A level (q/q′) is the Fermi level at which those charges tie. Levels are counted from the same method's conduction edge in the perfect cell, with its atoms at rest, so a negative one is in the gap and a positive one in the band. That edge is at Γ, from a 2×2×2 mesh. Electrons that spread over more than a quarter of the atoms are the band's, and give no value. Atoms' shares and charges, lengths and harmonic wavenumbers are r²SCAN's. A free energy adds the ideal gas and three modes for each atom that comes or goes, and no other change in the film's vibrations or edges. To see whether the glass itself had relaxed, each full shell's form was undone, with any missing O put back in the best of up to 25 holes. A form one hop away wasn't, and may include such a gain. It's the end of one of the lowest few hops, and others may end lower. A metal counts as bonded to O and to H within 2.65 and 2.45 Å for In and 2.55 and 2.25 Å for W. A bond to O is broken or made if it passes that by 0.15 Å on both sides. Coordinates are in Å from the O, the vacant site, the H or the middle of two H.", "film's_making": "The film is modelled by 6 cubic and periodic cells of 165 atoms, with no surface and no hydrogen of their own. They're fully oxidised (In at +3, W at +6), so no cation dopes them, and they have no carriers. A learned potential cooled each from a melt, at 30 K/ps from 1,900 to 700 K, at no pressure. Its cations began mixed at random, and cells so small can't show whether they would separate. r²SCAN relaxed the cells to zero pressure, though a cube keeps a shear stress, mostly of 1 to 2 GPa, and aged them: it put a vacancy (neutral, and +2) or a proton at each O, or a hydride beside each metal atom, relaxed, undid that and relaxed again, and kept forms that were over 0.04 eV lower with no O–O or metal–metal bond. A wider search can still find lower ones. A sputtered or ALD film isn't made so, and its structure may differ.", "known_errors": "A random sample of defects was repeated, across some tens of amorphous oxides of In or Sn with various other cations. At the same structures, 34 r²SCAN levels differed in VASP by 0.03 eV, and 70 formation energies by 0.05 (root mean squares; 2 and 4% of the gap). From each method's conduction edge, 136 levels lay on average 0.53 eV higher in r²SCAN than in the RPA with G₀W₀'s edge, and 0.38 higher in HSE06 (20 and 14% of G₀W₀'s gap). DD-PBE0's and HISS's differed from the RPA's by 2 and 4% of it (root mean squares), though their gaps are 19 and 23% wider. None of those was a one-electron level, or that of a hydroxyl's own search. At 16 sites in ten oxides with other cations than In, Ga and Zn, about 50% more starts were added to r²SCAN's search for a hydroxyl at −1. Fourteen kept their energy within 0.05 eV. One came out 0.09 eV higher, and one 0.74 lower, which lowers its level by about a third of r²SCAN's gap. The following tests are of the same methods in amorphous In–Ga–Zn oxides. At 34 sites r²SCAN's search was repeated with twice the effort and another seed. Of their 60 forms, 49 kept their energy within 0.05 eV. Seven came out lower, by up to 0.4 eV (about 30% of r²SCAN's gap), and four higher, by up to 0.75. Forms in five compositions were relaxed again in cells eight times as large, in r²SCAN at the lower cutoff and with no new search. Some bare vacancies then gave their electrons to the band, and fell by 0.4 to 1.5 eV (30% of r²SCAN's gap or more), so the small cell can hold forms that a film wouldn't. They were all three neutral ones whose filled level lay within 0.3 eV of the conduction edge, three of 13 from there to 0.7, and seven of nine at +1 within 0.6, but none of 13 deeper forms. With electrons kept at the defect, 39 levels moved by 0.05 eV (root mean square; 4% of that gap), and 81 formation energies by 0.06, but 20 others, in which more than five atoms move over 0.5 Å, by 0.18 (15%). Those tests were made before the hydroxyl was searched at −1. With about twice the starts its energy stayed within 0.05 eV at 17 of 24 sites, fell at six, by up to 0.3 eV (about 25% of r²SCAN's gap), and rose at one, by 0.4. A site then also starts from the whole cell's other minima, which lowered about one in eight, by a median of 0.3 eV and up to 1.2. Others may be missed by as much. In cells eight times as large, 20 forms with two electrons trapped beside one H were relaxed again too. Five of the nine whose filled level lay over r²SCAN's conduction edge or within 0.3 eV of it gave them to the band, but none of 11 deeper ones. With their electrons kept, their levels moved by 0.05 eV (root mean square; 3% of r²SCAN's gap). With the hydroxyl, 13 r²SCAN levels differed in VASP by 0.02 eV (2% of the gap), and 11 lay on average 0.57 eV over the RPA's, HSE06's 0.36 over, DD-PBE0's 0.04 under and HISS's 0.06 over (19, 12, 1 and 2% of G₀W₀'s gap). The correction for images puts its whole charge at the H, which by a model of two point charges lowers its level by about 0.02 eV.", "lab_check": "Nothing that this method gives for defects in this film has been checked against measurements. Against six measured amorphous oxides with Sn or Mg, HSE06's gaps were on average 31% too narrow, and HISS's and DD-PBE0's 12 and 15% off (root mean squares). What follows is of the same method in oxides of In, Ga and Zn alone. We found no measured thermodynamic level or formation energy of this defect in an amorphous film, so those and their trends with composition are unchecked. r²SCAN and HSE06 make H a shallow donor in crystalline ZnO, In₂O₃ and β-Ga₂O₃, as H or muonium is observed to be, while DD-PBE0 and HISS put its (+1/−1) level 0.3 eV under β-Ga₂O₃'s conduction edge. In dense amorphous InGaZnO₄ each method makes the lowest H⁺ stabler than the lowest H⁻ up to the conduction edge, in all eight cells, and in HSE06 no neutral atom was stable at any of 58 sites, as measured carriers and muons imply. A hydroxyl beside two trapped electrons, which was searched after that check, is stabler than the cell's lowest H⁺ at the edge in one of them in DD-PBE0 and HISS, and in none in r²SCAN or HSE06. With no bar set, H⁻'s filled level there (at the 50 or so sites where it stood out from the valence band) was on average 27% shallower in HSE06 than a measured state that grows with H but may be OH's, and 3 to 6% deeper in HISS and DD-PBE0. Five of hydrogen's harmonic wavenumbers in crystalline ZnO and In₂O₃ were 5.3% from measured ones in r²SCAN (root mean square, with the stretches' anharmonicity taken out), which just misses our bar of 5%. HSE06's gap of amorphous InGaZnO₄ is 21% under measured ones, and DD-PBE0's and HISS's are 8 to 9% over.", "cell": {"atoms": "In50 W10 O105", "side_Å": 13.17, "film's_density_g/cm³": 6.73}, "site": "cell 6, site 156, an O that was chosen at random, apart from its cell's others", "cell's_gap_eV": {"r²SCAN": 1.83, "HSE06": 2.83, "DD-PBE0": 3.62, "HISS": 3.72, "HSE06, relaxed": 2.87}, "calculated_static_permittivity_in_the_correction": 15.1, "charges": [{"charge": "+1", "starting_structures": "57, of which 13 went to another place or bonding", "hydrogen_is": "a hydroxyl", "hydrogen": [{"nearest_O_Å": 0.979, "next_O_Å": 1.88, "between_those_O_Å": 2.82, "nearest_O's_metals": "In at 2.20 Å (5 O), In at 2.22 Å (6 O), In at 2.48 Å (6 O)", "Bader_charge_e": 0.61}], "from_the_chosen_site_Å": 2.84, "film's_change": {"furthest_move": "O by 0.94 Å", "move_over_0.5_Å": "1 O", "bonds_broken": "1 In–O", "bonds_made": "1 In–O"}, "atoms_within_3.5_Å_xyz": "H 0.00 0.00 0.00; O 0.05 -0.77 0.60; O 0.26 1.74 -0.68; In 2.20 -1.25 0.71; O -1.30 -1.25 -1.94; In -0.40 -0.04 2.64; In -0.37 -2.76 -0.83; O 0.94 1.65 2.23; O -2.38 1.28 -1.23; O 1.68 -2.30 -1.05; O 2.99 0.58 0.12; W -1.05 2.27 -1.79; In 1.91 2.36 0.48; O -1.75 1.57 2.25; In -3.05 -0.87 -0.87", "H's_wavenumbers_cm⁻¹": [3490, 978, 877], "formation_energy_eV": {"r²SCAN": -1.12, "HSE06": -1.05, "DD-PBE0": -0.71, "HISS": -0.85, "HSE06, relaxed": -1.0}, "of_which_the_images'_correction_in_r²SCAN_eV": 0.06, "to_add_for_a_free_energy_eV": {"for its H, against 0.05 bar of H₂": {"100 °C": 0.45}}}, {"charge": "0", "searched_without": "any start from the hydroxyl beside trapped electrons, which with one electron may be a form too, and the lowest", "starting_structures": "2, of which 1 trapped their charge elsewhere in the film and 1 gave electrons to the conduction band", "no_form": "r²SCAN found none here, and the hybrids weren't tried."}, {"charge": "−1", "searched_as": "H⁻ on metal", "starting_structures": "45, of which 10 went to another place or bonding and 14 gave electrons to the conduction band", "hydrogen_is": "H on metal", "hydrogen": [{"nearest_O_Å": 2.748, "its_metals": "In at 1.87 Å (5 O), In at 1.91 Å (5 O)", "Bader_charge_e": -0.42}], "from_the_chosen_site_Å": 3.1, "film's_change": {"furthest_move": "O by 1.87 Å", "move_over_0.5_Å": "2 O", "bonds_broken": "1 In–O", "bonds_made": "2 In–O"}, "atoms_within_3.5_Å_xyz": "H 0.00 0.00 0.00; In 1.35 1.00 0.81; In -1.53 -0.80 0.83; O -0.08 -1.65 2.19; O -0.04 2.78 0.03; O 2.70 -0.67 0.61; O -2.77 0.78 0.20; O -0.32 -0.92 -2.82; O -1.78 -2.48 -0.62; O 0.66 1.72 2.62; O 0.72 1.75 -2.65; In 1.62 -2.60 1.17; O 2.35 -0.42 -2.42; O 2.80 1.97 -0.43", "H's_wavenumbers_cm⁻¹": [1461, 914, 653], "highest_filled_Kohn–Sham_level_with_over_8%_on_H,_where_near_or_over_the_valence_edge_eV": {"HSE06": -2.59, "DD-PBE0": -3.37, "HISS": -3.41, "HSE06, relaxed": -2.65}, "formation_energy_eV": {"r²SCAN": 1.09, "HSE06": 1.14, "DD-PBE0": 0.79, "HISS": 0.97, "HSE06, relaxed": 1.1}, "of_which_the_images'_correction_in_r²SCAN_eV": 0.07, "a_lower_form_one_hop_away": {"hop": "from H on metal to a hydroxyl", "barrier_in_r²SCAN_eV": 1.28, "formation_energy_eV": {"r²SCAN": 0.86, "HSE06": 0.86, "DD-PBE0": 0.53, "HISS": 0.87, "HSE06, relaxed": 0.81}}, "to_add_for_a_free_energy_eV": {"for its H, against 0.05 bar of H₂": {"100 °C": 0.3}}}, {"charge": "−1", "searched_as": "a hydroxyl beside two trapped electrons", "starting_structures": "91, of which 44 gave electrons to the conduction band, 20 went to another place or bonding and 4 trapped their charge elsewhere in the film. The structure given was relaxed from a minimum of another search in this cell", "hydrogen_is": "a hydroxyl", "hydrogen": [{"nearest_O_Å": 0.972, "next_O_Å": 2.18, "between_those_O_Å": 3.13, "nearest_O's_metals": "In at 2.28 Å (6 O), In at 2.29 Å (6 O), In at 2.42 Å (4 O)", "Bader_charge_e": 0.58}], "trapped_electrons": {"of_the_highest_filled_level": "In with 4 O has 26% (and gains 0.72 e), In with 4 O has 14% (and gains 0.37 e)", "closest_of_those_metals": "In–In at 2.96 Å, against 3.62 in the perfect film"}, "from_the_chosen_site_Å": 3.39, "film's_change": {"furthest_move": "O by 3.94 Å", "move_over_0.5_Å": "6 O and 2 In", "bonds_broken": "7 In–O", "bonds_made": "10 In–O"}, "atoms_within_3.5_Å_xyz": "H 0.00 0.00 0.00; O -0.35 0.78 -0.47; O 0.40 -2.02 0.71; O 1.85 1.25 1.14; O -0.41 0.45 2.46; In -2.15 0.75 1.16; O 1.08 -1.35 -2.02; In 1.53 1.98 -0.93; In -0.91 0.10 -2.58; W 1.70 -2.24 -0.58; O 2.95 -1.09 -0.11; O -2.13 -1.42 -1.89; W 1.40 0.70 2.85; O 0.44 1.75 -2.84", "H's_wavenumbers_cm⁻¹": [3627, 934, 739], "trapped_electrons'_Kohn–Sham_level_eV": {"r²SCAN": -1.07, "HSE06": -1.66, "DD-PBE0": -2.4, "HISS": -2.2, "HSE06, relaxed": -1.8}, "formation_energy_eV": {"r²SCAN": 0.1, "HSE06": 0.11, "DD-PBE0": -0.24, "HISS": 0.03, "HSE06, relaxed": 0.07}, "of_which_the_images'_correction_in_r²SCAN_eV": 0.06, "relaxed_at_+1,_in_r²SCAN_at_the_lower_cutoff": {"over_the_form_given_at_+1_eV": 1.63, "film's_furthest_atom_from_its_first_place_Å": 3.34}}], "level_(+1/−1)_from_the_conduction_edge_eV": {"r²SCAN": 0.61, "HSE06": 0.58, "DD-PBE0": 0.24, "HISS": 0.44, "HSE06, relaxed": 0.54}, "that_level_with_each_form_at_−1_eV": {"searched as H⁻ on metal": {"r²SCAN": 1.1, "HSE06": 1.09, "DD-PBE0": 0.75, "HISS": 0.91, "HSE06, relaxed": 1.05}, "searched as a hydroxyl beside two trapped electrons": {"r²SCAN": 0.61, "HSE06": 0.58, "DD-PBE0": 0.24, "HISS": 0.44, "HSE06, relaxed": 0.54}}, "that_level_with_the_lower_forms_one_hop_away_eV": {"r²SCAN": 0.61, "HSE06": 0.58, "DD-PBE0": 0.24, "HISS": 0.44, "HSE06, relaxed": 0.54}, "stable_charge_at_the_conduction_edge,_before_any_hop": {"r²SCAN": "+1", "HSE06": "+1", "DD-PBE0": "+1", "HISS": "+1", "HSE06, relaxed": "+1"}, "those_methods_agree_on_it": true, "notes": ["At charge +1, the film doesn't go back once the defect is undone, but in r²SCAN stays 0.08 eV over where it began.", "In the second form at −1, the film doesn't go back once the defect is undone, but in r²SCAN stays 1.57 eV over where it began."], "note_on_the_runs": "A run of rough relaxations has up to four, with the time of all and the steps of the longest.", "run_times": ["rough r²SCAN relaxations of a search, in our DFT code, 59 runs (165 to 166 atoms): 85 to 3,065 s each on 4 vCPUs (AMD EPYC, Intel Xeon).", "relaxations with a learned potential, and not DFT, 2 runs (166 atoms): 7 to 8 s each on one shared H100.", "r²SCAN relaxation and single point, in our DFT code, 6 runs (165 to 166 atoms): 264 to 755 s each on 8 vCPUs (AMD EPYC, Intel Xeon).", "single points in HSE06, DD-PBE0, HISS, with the search for lower states, in our DFT code, 4 runs (165 to 166 atoms): 48 to 63 s each on one H100.", "HSE06 relaxation and single point, in our DFT code, 4 runs (165 to 166 atoms): 30 to 32 s each on one H100.", "r²SCAN force constants by finite differences, in our DFT code, 3 runs (166 atoms): 356 to 1,352 s each on 8 vCPUs (AMD EPYC, Intel Xeon).", "the molecule H₂ in each method, in our DFT code (2 atoms): 44 s on one H200.", "single points in r²SCAN, HSE06, DD-PBE0, HISS, with the search for lower states, in our DFT code (165 atoms): 149 s on one H100.", "single points in HSE06, with the search for lower states, in our DFT code (165 atoms): 46 s on one H100."]}